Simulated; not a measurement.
{"material": "amorphous Y₀.₈Sr₀.₂O₁.₂N₀.₁₃ on SiGe₃", "family": "amorphous insulators on silicon, germanium and other cubic channels", "design": {"channel": "SiGe3", "host": "Y", "guest": "Sr", "share": 0.2, "nitrogen": 0.1}, "what": "one periodic stack of amorphous Y₀.₈Sr₀.₂O₁.₂N₀.₁₃ and SiGe₃(001), with two interfaces", "formula": "Sr10Y40Ge64N8O74Si24", "method": "A stack is periodic, with two abrupt interfaces on SiGe₃(001), and has no native oxide, interlayer, hydrogen or fixed charge. The insulator has just enough extra anions to take the electrons of the faces' cut bonds. The channel is an unstrained, ordered cell of eight atoms, and not a random alloy. The insulator was melted and quenched between the faces by the learned potential PET-MAD, with every mass set to 25 u, under restraints that keep the channel whole, its back bonds free of anions, the anions apart and the film unpolarised. Then r²SCAN relaxed it for up to about eight steps at one k-point, with the channel's inner planes held, and lined up the two sides by the potentials at their atoms. The insulator's edges are medians over 6 cells of the glass alone, which PET-MAD quenched and r²SCAN relaxed. They are from PBE0 with 1/ε∞ of exact exchange, in one snapshot of PET-MAD's zero-point and 300 K vibrations. The channel's edges are HSE06's at r²SCAN's lattice, with the valence edge raised as spin–orbit coupling raises r²SCAN's. The code is our DFT code, but for the channel's lattice and spin–orbit shift and the glass's ε∞, which are VASP's.", "check_against_measurements": {"summary": "This method failed its check, against internal photoemission from one group on 12 channels and photoemission from seven groups on silicon. Between channels, a change in the insulator's conduction edge over the channel's valence edge was 0.68 eV off (root mean square), where 0.5 was allowed and predicting no change gives 0.70. A change of insulator was 0.69 eV off for electrons, against 0.64, and 0.87 for holes, against 0.92. Without silica, both were about twice as far off as predicting no change. Against internal photoemission, the conduction edges of insulators other than silica lay 0.5 eV too low on silicon, on average, and 0.5 eV too high on germanium. Barriers for holes were 0.7 eV too high on average, and Al₂O₃'s and HfO₂'s on silicon 0.9 to 2.3 eV too high. Nine of the alloy channels weren't compared, SiGe among them. The channel's gap, which the barrier for electrons subtracts, is unchecked, as are the density, the permittivity and the bonds.", "properties": {}}, "caveats": ["The potential feels no long-range field, and it sets where the ions near the interface end up, and so the interface's dipole. Melting eight pairs again in r²SCAN moved their mean barriers by up to 0.7 eV, and the standard errors leave that out.", "A stack has a gap if r²SCAN gives it over 0.3 eV at its one k-point. The others are averaged in, and the mean is unsound if they are the majority.", "By our own rule, a cell is partly crystallised if its cations' strongest Bragg peak is over half a perfect crystal's. Glassy ones have 0.15 to 0.4 of it, and some lie between.", "The hybrid's gaps of these glasses can miss those of real films by about 2 eV either way. Silica's is 9.9 eV against a measured 8.9 (Afanas'ev and Stesmans, 2000)."], "this_stack": {"electron_barrier_ev": 2.59, "hole_barrier_ev": 0.77, "r2scan_gap_at_one_k_point_ev": 0.397}, "mean_of_all_stacks": {"electron_barrier_ev": 1.843, "hole_barrier_ev": 1.515, "percent_with_a_gap": 50.0}, "partly_crystallised": false, "strongest_bragg_peak_of_the_cations": 0.319, "mean_atom_of_the_channel_faces": {"bonds_to_insulator_anions": 2.0, "bonds_to_insulator_cations": 0.0, "bonds_along_the_face": 0.0, "share_with_under_four_bonds": 0.0}, "largest_force_left_ev_angstrom": 0.088, "quench_ps": 13.8, "structure_from_learned_potential": {"lattice_angstrom": [[11.229, 0.0, 0.0], [0.0, 11.229, 0.0], [0.0, 0.0, 33.331]], "sites_fractional": [["Ge", 0.9872, 0.0027, 0.4301], ["Ge", 0.2904, 0.2875, 0.4225], ["Ge", 0.0164, 0.5112, 0.4173], ["Ge", 0.2349, 0.7191, 0.4199], ["Ge", 0.5256, 0.0061, 0.4219], ["Ge", 0.7186, 0.2373, 0.4172], ["Ge", 0.5099, 0.4935, 0.4074], ["Ge", 0.7834, 0.7775, 0.4338], ["Ge", 0.3726, 0.1162, 0.3824], ["Ge", 0.3728, 0.6241, 0.3739], ["Ge", 0.8732, 0.1203, 0.3813], ["Ge", 0.8722, 0.6348, 0.3818], ["Si", 0.1377, 0.3783, 0.3782], ["Si", 0.1237, 0.8796, 0.3851], ["Si", 0.6324, 0.3704, 0.3691], ["Si", 0.645, 0.8749, 0.3822], ["Si", 0.2448, 0.9964, 0.3401], ["Si", 0.2496, 0.499, 0.3348], ["Si", 0.7522, 0.9989, 0.3376], ["Si", 0.7567, 0.5055, 0.3365], ["Ge", 0.0029, 0.251, 0.3397], ["Ge", 0.0029, 0.7568, 0.3394], ["Ge", 0.4947, 0.2428, 0.3361], ["Ge", 0.5085, 0.7577, 0.3388], ["Ge", 0.1264, 0.1236, 0.2948], ["Ge", 0.3736, 0.3764, 0.2948], ["Ge", 0.1264, 0.6236, 0.2948], ["Ge", 0.3736, 0.8764, 0.2948], ["Ge", 0.6264, 0.1236, 0.2948], ["Ge", 0.8736, 0.3764, 0.2948], ["Ge", 0.6264, 0.6236, 0.2948], ["Ge", 0.8736, 0.8764, 0.2948], ["Ge", 0.0014, 0.9986, 0.2517], ["Ge", 0.2486, 0.2514, 0.2517], ["Ge", 0.0014, 0.4986, 0.2517], ["Ge", 0.2486, 0.7514, 0.2517], ["Ge", 0.5014, 0.9986, 0.2517], ["Ge", 0.7486, 0.2514, 0.2517], ["Ge", 0.5014, 0.4986, 0.2517], ["Ge", 0.7486, 0.7514, 0.2517], ["Ge", 0.3736, 0.1236, 0.2096], ["Ge", 0.3736, 0.6236, 0.2096], ["Ge", 0.8736, 0.1236, 0.2096], ["Ge", 0.8736, 0.6236, 0.2096], ["Si", 0.1264, 0.3764, 0.2096], ["Si", 0.1264, 0.8764, 0.2096], ["Si", 0.6264, 0.3764, 0.2096], ["Si", 0.6264, 0.8764, 0.2096], ["Si", 0.2486, 0.9986, 0.1684], ["Si", 0.2486, 0.4986, 0.1684], ["Si", 0.7486, 0.9986, 0.1684], ["Si", 0.7486, 0.4986, 0.1684], ["Ge", 0.0014, 0.2514, 0.1684], ["Ge", 0.0014, 0.7514, 0.1684], ["Ge", 0.5014, 0.2514, 0.1684], ["Ge", 0.5014, 0.7514, 0.1684], ["Ge", 0.1264, 0.1236, 0.1263], ["Ge", 0.3736, 0.3764, 0.1263], ["Ge", 0.1264, 0.6236, 0.1263], ["Ge", 0.3736, 0.8764, 0.1263], ["Ge", 0.6264, 0.1236, 0.1263], ["Ge", 0.8736, 0.3764, 0.1263], ["Ge", 0.6264, 0.6236, 0.1263], ["Ge", 0.8736, 0.8764, 0.1263], ["Ge", 0.0002, 1.0, 0.0816], ["Ge", 0.254, 0.2468, 0.0807], ["Ge", 0.0038, 0.4956, 0.0854], ["Ge", 0.2545, 0.7484, 0.0835], ["Ge", 0.4994, 0.0042, 0.082], ["Ge", 0.7469, 0.2512, 0.0823], ["Ge", 0.5051, 0.4959, 0.0801], ["Ge", 0.7471, 0.7553, 0.0829], ["Ge", 0.3777, 0.1223, 0.0341], ["Ge", 0.3764, 0.6233, 0.0386], ["Ge", 0.8613, 0.1179, 0.0389], ["Ge", 0.8755, 0.6209, 0.0458], ["Si", 0.1277, 0.3774, 0.0424], ["Si", 0.1396, 0.8806, 0.0424], ["Si", 0.6382, 0.3788, 0.036], ["Si", 0.6343, 0.8915, 0.0406], ["Si", 0.2799, 0.9641, 0.9954], ["Si", 0.2168, 0.5243, 0.0014], ["Si", 0.7229, 0.0203, 0.9905], ["Si", 0.7926, 0.4861, 0.9988], ["Ge", 0.9825, 0.2636, 0.0042], ["Ge", 0.0183, 0.7365, 0.0084], ["Ge", 0.5242, 0.2415, 0.9924], ["Ge", 0.5059, 0.771, 0.0015], ["O", 0.6537, 0.6209, 0.8681], ["Y", 0.3947, 0.1996, 0.5996], ["Y", 0.1515, 0.4648, 0.5018], ["O", 0.1333, 0.6029, 0.4418], ["Y", 0.2022, 0.7477, 0.5207], ["Y", 0.1201, 0.8176, 0.7539], ["O", 0.6801, 0.7586, 0.6638], ["N", 0.6584, 0.0145, 0.6376], ["O", 0.5255, 0.5644, 0.7068], ["Sr", 0.0471, 0.2334, 0.8911], ["Y", 0.3197, 0.3643, 0.9091], ["O", 0.0594, 0.5912, 0.5362], ["O", 0.2262, 0.0013, 0.7306], ["O", 0.509, 0.928, 0.4661], ["O", 0.2594, 0.2489, 0.7922], ["N", 0.472, 0.1378, 0.757], ["O", 0.5563, 0.6448, 0.5839], ["Y", 0.0514, 0.0604, 0.6999], ["O", 0.8962, 0.391, 0.9843], ["Y", 0.0664, 0.824, 0.8578], ["Y", 0.5788, 0.0913, 0.6997], ["O", 0.837, 0.4987, 0.8006], ["Y", 0.1765, 0.1438, 0.5139], ["Y", 0.0187, 0.1556, 0.6034], ["O", 0.4888, 0.3074, 0.9462], ["O", 0.8807, 0.8059, 0.6173], ["N", 0.0519, 0.0044, 0.8852], ["Y", 0.2751, 0.0029, 0.8826], ["Y", 0.7959, 0.685, 0.8307], ["O", 0.6386, 0.9222, 0.5555], ["Y", 0.1477, 0.4014, 0.8099], ["O", 0.5865, 0.4615, 0.5146], ["O", 0.9918, 0.0034, 0.7608], ["O", 0.1374, 0.9701, 0.6461], ["Y", 0.0127, 0.987, 0.947], ["O", 0.3014, 0.5675, 0.5293], ["Y", 0.4915, 0.3896, 0.6711], ["O", 0.0191, 0.183, 0.9608], ["O", 0.0255, 0.5874, 0.6337], ["O", 0.7666, 0.5604, 0.9576], ["Y", 0.8949, 0.2497, 0.5095], ["O", 0.2562, 0.2825, 0.4746], ["Y", 0.3704, 0.6141, 0.5903], ["Y", 0.8368, 0.6393, 0.6583], ["Sr", 0.1025, 0.4266, 0.6843], ["O", 0.8909, 0.8889, 0.4518], ["O", 0.2735, 0.7479, 0.7215], ["Sr", 0.4021, 0.931, 0.7806], ["O", 0.4452, 0.0359, 0.8471], ["O", 0.7343, 0.3064, 0.4657], ["N", 0.9697, 0.7813, 0.708], ["O", 0.9576, 0.4455, 0.4614], ["O", 0.0595, 0.3202, 0.5341], ["O", 0.7462, 0.6969, 0.7611], ["O", 0.9043, 0.7083, 0.8872], ["Y", 0.4608, 0.228, 0.8124], ["Y", 0.5914, 0.7521, 0.7218], ["O", 0.9784, 0.7539, 0.8001], ["O", 0.7593, 0.7098, 0.481], ["Y", 0.069, 0.7732, 0.631], ["O", 0.7162, 0.9556, 0.724], ["O", 0.6302, 0.124, 0.9763], ["O", 0.3079, 0.7525, 0.4639], ["Sr", 0.668, 0.4573, 0.7495], ["O", 0.9492, 0.7935, 0.9646], ["Y", 0.9439, 0.5982, 0.7519], ["O", 0.9051, 0.1151, 0.6599], ["N", 0.8767, 0.1146, 0.5567], ["O", 0.8163, 0.4204, 0.538], ["Sr", 0.4986, 0.6737, 0.4998], ["Y", 0.8082, 0.9303, 0.6644], ["O", 0.1134, 0.2285, 0.7176], ["Y", 0.4922, 0.5912, 0.8319], ["O", 0.4258, 0.5087, 0.8867], ["Y", 0.836, 0.8848, 0.7667], ["O", 0.6612, 0.2882, 0.6138], ["Y", 0.8283, 0.3283, 0.8296], ["O", 0.2637, 0.1965, 0.8843], ["Sr", 0.6536, 0.0344, 0.8639], ["Sr", 0.9919, 0.524, 0.9179], ["O", 0.0176, 0.1028, 0.4703], ["Y", 0.3097, 0.2137, 0.725], ["Y", 0.6356, 0.4571, 0.5794], ["O", 0.4608, 0.7083, 0.7807], ["O", 0.1938, 0.9301, 0.8144], ["Y", 0.3431, 0.5736, 0.742], ["O", 0.602, 0.568, 0.4411], ["O", 0.1505, 0.4327, 0.8759], ["O", 0.5963, 0.1474, 0.4377], ["O", 0.3789, 0.8622, 0.9828], ["O", 0.8665, 0.4842, 0.703], ["O", 0.3716, 0.7926, 0.5515], ["N", 0.2117, 0.1465, 0.58], ["Y", 0.6844, 0.1143, 0.5814], ["O", 0.2607, 0.9757, 0.5173], ["O", 0.4209, 0.3815, 0.4352], ["Y", 0.5694, 0.8516, 0.6122], ["O", 0.6534, 0.2986, 0.7002], ["O", 0.7901, 0.4957, 0.6186], ["O", 0.4215, 0.1977, 0.668], ["O", 0.2138, 0.9989, 0.9542], ["O", 0.4817, 0.9061, 0.7026], ["O", 0.2366, 0.799, 0.8876], ["Y", 0.2441, 0.9459, 0.5857], ["Y", 0.7597, 0.5069, 0.4823], ["N", 0.509, 0.1732, 0.5406], ["O", 0.7526, 0.88, 0.8275], ["Y", 0.964, 0.4761, 0.5812], ["O", 0.4379, 0.4229, 0.6088], ["N", 0.1378, 0.5427, 0.7627], ["O", 0.0883, 0.8378, 0.5661], ["O", 0.6539, 0.2421, 0.8391], ["O", 0.1175, 0.6242, 0.9856], ["O", 0.7748, 0.9543, 0.9504], ["O", 0.2795, 0.7588, 0.6289], ["O", 0.2651, 0.4756, 0.9595], ["Y", 0.8056, 0.3197, 0.6578], ["Sr", 0.6463, 0.4302, 0.9079], ["O", 0.8596, 0.3767, 0.8885], ["Y", 0.5299, 0.2935, 0.4905], ["Y", 0.7692, 0.7464, 0.934], ["Y", 0.4642, 0.9751, 0.5273], ["O", 0.9888, 0.3315, 0.6261], ["O", 0.4233, 0.9941, 0.6025], ["Y", 0.1178, 0.1029, 0.7956], ["Y", 0.3078, 0.8891, 0.6797], ["Sr", 0.8669, 0.8733, 0.5456], ["O", 0.3224, 0.4078, 0.7043], ["Sr", 0.3514, 0.6779, 0.9281], ["O", 0.008, 0.256, 0.8181], ["O", 0.5688, 0.7373, 0.954], ["O", 0.4756, 0.4398, 0.7944]]}, "structure_after_r2scan": {"lattice_angstrom": [[11.229, 0.0, 0.0], [0.0, 11.229, 0.0], [0.0, 0.0, 33.331]], "sites_fractional": [["Ge", 0.9812, 0.0015, 0.4288], ["Ge", 0.2827, 0.2889, 0.4216], ["Ge", 0.0114, 0.5105, 0.4165], ["Ge", 0.2297, 0.7197, 0.4207], ["Ge", 0.5191, 0.009, 0.4209], ["Ge", 0.7137, 0.238, 0.4166], ["Ge", 0.5027, 0.4934, 0.4077], ["Ge", 0.7781, 0.7761, 0.432], ["Ge", 0.3678, 0.1187, 0.3823], ["Ge", 0.3677, 0.6258, 0.3745], ["Ge", 0.8692, 0.1221, 0.3811], ["Ge", 0.869, 0.6336, 0.3812], ["Si", 0.1332, 0.38, 0.3775], ["Si", 0.1214, 0.8797, 0.3853], ["Si", 0.6273, 0.3728, 0.3693], ["Si", 0.6397, 0.8773, 0.3823], ["Si", 0.2437, 0.9961, 0.3395], ["Si", 0.2487, 0.4992, 0.3344], ["Si", 0.7506, 0.9984, 0.3372], ["Si", 0.7546, 0.5043, 0.336], ["Ge", 0.0014, 0.2501, 0.3388], ["Ge", 0.0016, 0.7561, 0.3391], ["Ge", 0.4933, 0.2422, 0.3359], ["Ge", 0.5068, 0.7562, 0.3386], ["Ge", 0.1264, 0.1236, 0.2948], ["Ge", 0.3736, 0.3764, 0.2948], ["Ge", 0.1264, 0.6236, 0.2948], ["Ge", 0.3736, 0.8764, 0.2948], ["Ge", 0.6264, 0.1236, 0.2948], ["Ge", 0.8736, 0.3764, 0.2948], ["Ge", 0.6264, 0.6236, 0.2948], ["Ge", 0.8736, 0.8764, 0.2948], ["Ge", 0.0014, 0.9986, 0.2517], ["Ge", 0.2486, 0.2514, 0.2517], ["Ge", 0.0014, 0.4986, 0.2517], ["Ge", 0.2486, 0.7514, 0.2517], ["Ge", 0.5014, 0.9986, 0.2517], ["Ge", 0.7486, 0.2514, 0.2517], ["Ge", 0.5014, 0.4986, 0.2517], ["Ge", 0.7486, 0.7514, 0.2517], ["Ge", 0.3736, 0.1236, 0.2096], ["Ge", 0.3736, 0.6236, 0.2096], ["Ge", 0.8736, 0.1236, 0.2096], ["Ge", 0.8736, 0.6236, 0.2096], ["Si", 0.1264, 0.3764, 0.2096], ["Si", 0.1264, 0.8764, 0.2096], ["Si", 0.6264, 0.3764, 0.2096], ["Si", 0.6264, 0.8764, 0.2096], ["Si", 0.2486, 0.9986, 0.1684], ["Si", 0.2486, 0.4986, 0.1684], ["Si", 0.7486, 0.9986, 0.1684], ["Si", 0.7486, 0.4986, 0.1684], ["Ge", 0.0014, 0.2514, 0.1684], ["Ge", 0.0014, 0.7514, 0.1684], ["Ge", 0.5014, 0.2514, 0.1684], ["Ge", 0.5014, 0.7514, 0.1684], ["Ge", 0.1264, 0.1236, 0.1263], ["Ge", 0.3736, 0.3764, 0.1263], ["Ge", 0.1264, 0.6236, 0.1263], ["Ge", 0.3736, 0.8764, 0.1263], ["Ge", 0.6264, 0.1236, 0.1263], ["Ge", 0.8736, 0.3764, 0.1263], ["Ge", 0.6264, 0.6236, 0.1263], ["Ge", 0.8736, 0.8764, 0.1263], ["Ge", 0.9991, 0.0002, 0.0821], ["Ge", 0.2524, 0.2473, 0.0812], ["Ge", 0.0021, 0.4962, 0.0858], ["Ge", 0.2527, 0.7491, 0.0838], ["Ge", 0.497, 0.005, 0.0823], ["Ge", 0.7452, 0.2516, 0.0827], ["Ge", 0.5032, 0.4968, 0.0807], ["Ge", 0.7463, 0.7546, 0.0835], ["Ge", 0.3722, 0.1211, 0.034], ["Ge", 0.3721, 0.6217, 0.0389], ["Ge", 0.8583, 0.1158, 0.0398], ["Ge", 0.8723, 0.6197, 0.0458], ["Si", 0.1231, 0.3749, 0.0427], ["Si", 0.1331, 0.8775, 0.0423], ["Si", 0.6335, 0.3779, 0.0365], ["Si", 0.6284, 0.887, 0.0415], ["Si", 0.2713, 0.9633, 0.9956], ["Si", 0.2136, 0.5211, 0.0023], ["Si", 0.7177, 0.0164, 0.9928], ["Si", 0.7865, 0.4852, 0.9992], ["Ge", 0.9765, 0.2625, 0.0048], ["Ge", 0.0128, 0.7336, 0.0073], ["Ge", 0.5205, 0.2393, 0.9932], ["Ge", 0.4966, 0.7706, 0.0016], ["O", 0.6461, 0.6321, 0.8717], ["Y", 0.3848, 0.1972, 0.5994], ["Y", 0.1403, 0.4655, 0.5018], ["O", 0.1271, 0.6029, 0.4406], ["Y", 0.1887, 0.748, 0.5218], ["Y", 0.1055, 0.8226, 0.7543], ["O", 0.6667, 0.7611, 0.6641], ["N", 0.6461, 0.0168, 0.6364], ["O", 0.5105, 0.5684, 0.7075], ["Sr", 0.0342, 0.2326, 0.8915], ["Y", 0.3109, 0.3634, 0.9091], ["O", 0.0435, 0.5924, 0.5341], ["O", 0.2144, 0.0072, 0.7311], ["O", 0.495, 0.9356, 0.4652], ["O", 0.2515, 0.256, 0.793], ["N", 0.463, 0.1464, 0.7565], ["O", 0.5439, 0.6452, 0.5819], ["Y", 0.0379, 0.0637, 0.6994], ["O", 0.8897, 0.3899, 0.9852], ["Y", 0.0499, 0.8293, 0.8579], ["Y", 0.5669, 0.0964, 0.6992], ["O", 0.8216, 0.5036, 0.8011], ["Y", 0.1685, 0.144, 0.5145], ["Y", 0.0079, 0.1584, 0.6034], ["O", 0.4835, 0.3028, 0.9468], ["O", 0.8695, 0.8068, 0.6184], ["N", 0.0291, 0.0051, 0.8872], ["Y", 0.2609, 0.0049, 0.8801], ["Y", 0.784, 0.6895, 0.8301], ["O", 0.6252, 0.9206, 0.5548], ["Y", 0.1391, 0.4059, 0.8117], ["O", 0.579, 0.4591, 0.5141], ["O", 0.9789, 0.004, 0.7596], ["O", 0.1251, 0.9714, 0.647], ["Y", 0.0009, 0.9834, 0.9481], ["O", 0.2872, 0.5665, 0.531], ["Y", 0.4751, 0.3937, 0.6716], ["O", 0.0096, 0.1819, 0.9615], ["O", 0.0138, 0.5878, 0.6337], ["O", 0.7567, 0.5587, 0.9583], ["Y", 0.8868, 0.2495, 0.51], ["O", 0.2425, 0.282, 0.4727], ["Y", 0.3586, 0.6171, 0.5912], ["Y", 0.8238, 0.6413, 0.6584], ["Sr", 0.0854, 0.4275, 0.6857], ["O", 0.8871, 0.8851, 0.449], ["O", 0.2629, 0.7551, 0.7236], ["Sr", 0.3884, 0.9369, 0.7802], ["O", 0.4323, 0.0404, 0.8466], ["O", 0.7308, 0.3056, 0.465], ["N", 0.9603, 0.7789, 0.7079], ["O", 0.9508, 0.4452, 0.4601], ["O", 0.051, 0.3197, 0.5337], ["O", 0.7333, 0.7007, 0.7606], ["O", 0.8939, 0.7095, 0.8859], ["Y", 0.4498, 0.2354, 0.8117], ["Y", 0.5773, 0.7548, 0.7219], ["O", 0.9637, 0.7591, 0.8], ["O", 0.7525, 0.7093, 0.4789], ["Y", 0.0582, 0.7738, 0.6341], ["O", 0.7059, 0.9625, 0.7233], ["O", 0.6257, 0.1206, 0.9788], ["O", 0.2998, 0.7495, 0.4653], ["Sr", 0.6567, 0.4617, 0.7485], ["O", 0.9436, 0.7834, 0.963], ["Y", 0.9331, 0.6019, 0.7522], ["O", 0.893, 0.1208, 0.6598], ["N", 0.8678, 0.1135, 0.5568], ["O", 0.8084, 0.4195, 0.5375], ["Sr", 0.4889, 0.67, 0.5023], ["Y", 0.794, 0.9343, 0.6637], ["O", 0.0981, 0.2275, 0.7226], ["Y", 0.4857, 0.5953, 0.8326], ["O", 0.4169, 0.509, 0.8864], ["Y", 0.8224, 0.8878, 0.7662], ["O", 0.6512, 0.2875, 0.6119], ["Y", 0.818, 0.3334, 0.8298], ["O", 0.2483, 0.197, 0.8858], ["Sr", 0.6393, 0.0386, 0.8619], ["Sr", 0.9826, 0.529, 0.9172], ["O", 0.011, 0.0982, 0.4694], ["Y", 0.2986, 0.2177, 0.7252], ["Y", 0.6221, 0.4579, 0.5793], ["O", 0.4487, 0.7115, 0.7821], ["O", 0.1797, 0.9444, 0.8163], ["Y", 0.3286, 0.5788, 0.7432], ["O", 0.5939, 0.5656, 0.4417], ["O", 0.1427, 0.435, 0.8783], ["O", 0.5922, 0.1485, 0.4364], ["O", 0.3705, 0.8618, 0.9836], ["O", 0.856, 0.4871, 0.7033], ["O", 0.3589, 0.7915, 0.5523], ["N", 0.2013, 0.1475, 0.5806], ["Y", 0.6727, 0.114, 0.5803], ["O", 0.2453, 0.9722, 0.5177], ["O", 0.4148, 0.3785, 0.4344], ["Y", 0.5573, 0.854, 0.6119], ["O", 0.6402, 0.3057, 0.6984], ["O", 0.7774, 0.4978, 0.6183], ["O", 0.4081, 0.201, 0.668], ["O", 0.2042, 0.9981, 0.9549], ["O", 0.4698, 0.9117, 0.7038], ["O", 0.2203, 0.8021, 0.8881], ["Y", 0.2306, 0.9464, 0.5865], ["Y", 0.7538, 0.5067, 0.4824], ["N", 0.4944, 0.1726, 0.5391], ["O", 0.7391, 0.8835, 0.8266], ["Y", 0.9528, 0.4784, 0.5815], ["O", 0.4289, 0.4287, 0.6093], ["N", 0.1263, 0.5464, 0.7646], ["O", 0.0777, 0.8339, 0.5681], ["O", 0.6425, 0.2514, 0.8414], ["O", 0.1158, 0.6216, 0.9863], ["O", 0.7699, 0.949, 0.9535], ["O", 0.2695, 0.7605, 0.6307], ["O", 0.2645, 0.4722, 0.9608], ["Y", 0.7924, 0.3206, 0.6564], ["Sr", 0.6358, 0.4294, 0.9072], ["O", 0.851, 0.3817, 0.8886], ["Y", 0.5234, 0.2915, 0.4898], ["Y", 0.7542, 0.742, 0.9314], ["Y", 0.4503, 0.9738, 0.5276], ["O", 0.9778, 0.3343, 0.626], ["O", 0.4114, 0.9947, 0.6017], ["Y", 0.1049, 0.1139, 0.7915], ["Y", 0.2964, 0.893, 0.6808], ["Sr", 0.8596, 0.8747, 0.5476], ["O", 0.3064, 0.4118, 0.7048], ["Sr", 0.3362, 0.677, 0.9277], ["O", 0.9984, 0.2635, 0.8181], ["O", 0.5562, 0.735, 0.9543], ["O", 0.4678, 0.4453, 0.795]]}, "definitions": "The barrier for holes is the channel's valence edge less the insulator's, and that for electrons is the insulator's conduction edge less the channel's. By our own rule, the glass's valence edge passes over one filled level for every 20 anions, which in oxides usually puts it 0.2 to 0.7 eV under the highest, and with nitrogen can put it further. Its conduction edge passes over up to as many empty levels that are spread over fewer than ten atoms.", "run_times": ["r²SCAN and HSE06 on the channel's crystal in our DFT code (8 atoms): 227 s on 16 vCPUs (AMD EPYC).", "melt, quench and vibrations of the glass with PET-MAD, 6 runs (105 atoms): 1,587 to 2,153 s each on 4 vCPUs (AMD EPYC).", "r²SCAN relaxation of the glass in our DFT code, 6 runs (105 atoms): 114 to 481 s each on 16 vCPUs (AMD EPYC, Intel Xeon).", "levels of the glass in our DFT code, once with HSE06 and twice with dielectric-dependent PBE0, 6 runs (105 atoms): 226 to 676 s each on 16 vCPUs (AMD EPYC, Intel Xeon).", "melt and quench of the insulator on the channel with PET-MAD, 10 runs (220 atoms): 1,095 to 3,314 s each on 16 vCPUs (AMD EPYC).", "r²SCAN relaxation of the stack in our DFT code, 10 runs (220 atoms): 215 to 491 s each on 16 vCPUs (AMD EPYC, Intel Xeon)."]}